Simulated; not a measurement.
{"material": "amorphous SiO₂/largely crystalline HfO₂ with an oxide layer of 75% Ta and 25% Sr", "family": "dipole layers between amorphous silica and largely crystalline hafnia", "design": {"dopant": "Ta", "codopant": "Sr", "share": 25}, "added_cations_1e14_per_cm2": {"Sr": 1.81, "Ta": 5.44}, "method": "Learned potentials made this structure. NEP89 quenched the two films, and PET-MAD relaxed them, and then, with every mass set to 25 u, melted the middle of the stack at 5000 K, held it at 3200 K for 4.5 ps, cooled it to 1400 K in 9 ps and then to 100 K, and relaxed it. r²SCAN at 500 eV (PAW, Γ point, dipole correction) then relaxed it for up to 12 steps, towards 0.12 eV/Å. Atoms tagged 0 stayed where the potentials put them, and those tagged 2 moved as one body. The undoped stacks' and crystalline oxides' values were calculated beforehand in the DFT code, with the same PAW files. A threshold shift is the vacuum step of a blank, which is the same stack with a layer of HfO₂, less this stack's.", "check_against_measurements": "This method missed its check: for six elements, differences between mean shifts were 0.32 V off, where 0.25 was allowed and predicting no change gives 0.44. That supports a large change's direction, and not its size. The other quantities are unchecked. Measured with Sr alone, in other stacks: the most negative of five caps of unknown dose (Kirsch et al., Applied Physics Letters, 2008), whose shifts were 0.25 to 0.6 V in size (Sivasubramani et al., VLSI Symposium 2007).", "limits": "There is no silicon channel, gate metal or fixed charge, and the layer was put at the interface by hand. The potentials have no explicit long-range electrostatics. PET-MAD's energies favour large dipoles more than r²SCAN's do, so it probably exaggerates differences between layers. The slab's free faces can set its gap. The melt's height is fixed by an assumed volume for each oxide, which the added thickness mostly repeats.", "note": "This is one small glass. Its step scatters from glass to glass by 0.6 to 1.2 V, depending on the layer, so only the mean of many is a prediction. A state's shares are as the DFT code divides it among the atoms, and another division would give other shares.", "zero_of_the_shifts": "The blank only adds HfO₂ to HfO₂, which should shift nothing, yet its vacuum step lies 0.26 ± 0.05 V from that of the stack with no layer, for an unknown cause. So the zero of these shifts is unsure by about that much, and those from the blank were mostly more negative than the measured ones.", "threshold_shift_of_all_cells_V": {"mean": -0.465, "standard_error": 0.065, "cells": 127, "mean_from_the_stack_with_no_layer": -0.205}, "r2SCAN": {"vacuum_step_hafnia_less_silica_eV": -0.991, "slab_gap_eV": 3.858, "highest_filled_state_shares": {"Si": 0.0, "O": 0.95, "Hf": 0.05, "Sr": 0.0, "Ta": 0.0}, "lowest_empty_state_shares": {"Si": 0.01, "O": 0.34, "Hf": 0.02, "Sr": 0.0, "Ta": 0.62}, "threshold_shift_V": -0.921, "largest_force_left_eV_per_angstrom": 0.068, "dopants": {"Sr": {"effective_coordination_number": 5.95, "oxygen_bond_angstrom": 2.487, "share_of_its_oxygens_on_Si": 0.25, "share_of_its_oxygens_on_Hf": 0.58}, "Ta": {"effective_coordination_number": 5.04, "oxygen_bond_angstrom": 1.936, "share_of_its_oxygens_on_Si": 0.28, "share_of_its_oxygens_on_Hf": 0.52}}, "Si_O_Si_bridges": 43, "oxygens_on_one_Si": 10, "O_O_bonds": 0}, "structure_from_the_learned_potentials": {"cell_angstrom": [10.5, 10.5, 30.0], "elements": "Si Si O O O O Si Si O Si Si Si O O Si O O O O O Si Si Si O Si Si O O Si Si O Si O O O O O Si Si O O O O O O O O O O O Si O Si O O O Si O O O Si O O O O O O O O Si Si O O O O O O O O Hf Hf O Hf Hf O O Hf O O Hf Hf O O O Hf O O O O O O O Hf O O Hf Hf Hf Hf O O Hf Hf O O O Hf Hf O O O O O O Hf O O Hf Hf O O O O Hf O O Hf O O O Hf O Hf O O O O O O O Sr Sr Ta Ta O O O O O O O O Ta O Ta O Ta O Ta", "tags": "0101000101110111110101010110000011101111000110111011010110100001100110101222221122222221122112121212111111122221122122211121221212122111112211111111111111111111111111111", "positions_angstrom": [[0.085, 1.847, 6.485], [1.015, 8.226, 9.582], [5.733, 1.923, 9.147], [1.54, 3.401, 11.647], [9.48, 2.924, 5.854], [9.494, 8.159, 6.425], [8.336, 3.964, 6.48], [8.109, 0.17, 14.513], [6.788, 7.422, 6.195], [2.966, 2.77, 11.318], [6.912, 1.532, 10.148], [1.628, 0.145, 11.577], [6.843, 3.628, 5.906], [0.306, 1.097, 11.388], [4.406, 5.047, 12.452], [4.967, 5.179, 13.943], [5.669, 5.225, 11.441], [7.323, 9.585, 13.605], [8.656, 5.58, 6.376], [5.284, 8.829, 12.372], [0.212, 9.227, 6.776], [0.091, 2.703, 11.628], [4.4, 2.756, 8.752], [9.884, 3.027, 13.032], [8.275, 7.118, 6.857], [8.481, 7.09, 10.05], [1.57, 9.285, 10.697], [4.267, 8.167, 5.413], [3.259, 9.254, 6.164], [3.869, 7.798, 8.532], [1.657, 8.867, 6.052], [5.261, 3.991, 6.167], [8.694, 3.692, 15.44], [8.118, 5.58, 10.667], [7.867, 1.681, 13.931], [4.216, 2.88, 5.542], [4.925, 8.269, 9.787], [6.006, 8.94, 10.87], [7.158, 4.514, 11.504], [3.511, 3.353, 9.925], [1.594, 2.156, 5.936], [10.28, 0.24, 6.289], [2.362, 7.375, 8.96], [3.05, 5.955, 12.294], [4.03, 3.424, 12.361], [8.092, 7.309, 8.477], [8.356, 1.459, 9.419], [7.608, 10.468, 16.027], [7.032, 2.929, 11.05], [3.715, 9.208, 7.734], [8.523, 3.197, 13.911], [7.442, 8.117, 10.807], [5.203, 6.975, 6.092], [7.628, 4.294, 13.063], [8.313, 3.641, 8.061], [1.559, 10.24, 15.772], [5.757, 9.238, 13.904], [0.012, 2.103, 8.086], [10.15, 7.398, 10.117], [4.516, 6.73, 7.532], [3.172, 1.799, 6.213], [5.078, 5.465, 5.467], [3.427, 1.845, 7.824], [0.963, 7.674, 13.204], [9.85, 3.372, 10.339], [3.462, 0.288, 5.656], [4.916, 3.97, 7.779], [2.914, 1.143, 11.291], [6.45, 0.051, 10.713], [9.313, 2.744, 8.954], [2.028, 6.492, 13.505], [0.502, 9.185, 8.394], [5.966, 9.218, 17.679], [4.435, 4.246, 22.774], [1.958, 2.491, 24.532], [4.768, 5.996, 24.586], [10.017, 2.489, 24.586], [1.959, 5.994, 24.532], [8.498, 9.186, 20.797], [7.016, 7.688, 16.984], [3.325, 9.493, 23.059], [7.207, 9.495, 24.53], [5.912, 7.742, 24.16], [0.661, 4.238, 24.161], [4.435, 0.744, 22.775], [1.907, 7.744, 22.573], [0.66, 7.74, 24.16], [5.126, 0.041, 14.682], [0.756, 5.293, 17.038], [0.663, 0.739, 24.161], [8.576, 9.492, 23.058], [2.23, 2.656, 14.48], [8.151, 4.065, 18.633], [9.687, 0.74, 22.774], [4.358, 2.636, 19.2], [7.158, 7.74, 22.573], [6.284, 5.804, 16.163], [1.958, 9.491, 24.532], [5.951, 9.415, 20.447], [7.209, 5.995, 24.533], [0.653, 0.308, 18.486], [3.88, 1.908, 16.926], [7.108, 4.251, 20.389], [3.073, 4.294, 18.997], [5.602, 0.948, 18.805], [1.734, 7.646, 20.435], [1.709, 4.302, 20.511], [3.324, 5.995, 23.059], [5.91, 0.742, 24.161], [4.767, 9.492, 24.585], [7.205, 2.491, 24.53], [4.343, 9.595, 19.206], [5.664, 0.49, 16.712], [10.018, 5.99, 24.583], [1.907, 4.242, 22.576], [6.384, 2.476, 16.45], [8.574, 2.489, 23.06], [8.575, 5.99, 23.058], [4.765, 2.496, 24.587], [3.099, 9.669, 20.925], [0.537, 9.514, 20.695], [6.365, 6.929, 18.67], [9.685, 4.238, 22.775], [8.253, 2.494, 20.939], [3.325, 2.495, 23.058], [7.157, 0.742, 22.574], [3.026, 0.903, 19.074], [5.91, 4.244, 24.162], [6.996, 0.879, 20.424], [7.155, 4.244, 22.576], [8.5, 0.539, 19.034], [1.908, 0.745, 22.574], [9.686, 7.741, 22.771], [7.029, 7.538, 20.512], [8.286, 5.989, 20.906], [8.703, 8.364, 18.087], [7.264, 4.206, 16.877], [8.594, 6.192, 16.89], [4.436, 7.744, 22.772], [10.017, 9.49, 24.585], [1.643, 0.817, 20.534], [5.798, 2.58, 20.628], [4.398, 5.927, 19.211], [0.571, 8.011, 18.664], [1.727, 10.202, 13.117], [0.657, 2.578, 20.236], [5.708, 7.982, 15.012], [3.418, 7.796, 19.286], [4.113, 6.654, 17.26], [9.667, 10.178, 14.29], [4.644, 2.628, 14.587], [9.801, 2.437, 18.275], [1.772, 3.97, 15.61], [2.277, 0.794, 17.181], [1.279, 5.254, 14.229], [0.161, 7.884, 15.778], [3.032, 7.212, 14.593], [5.613, 4.246, 18.662], [1.3, 2.507, 16.925], [3.706, 9.958, 17.22], [3.134, 2.509, 20.947], [5.728, 5.919, 20.778], [10.309, 6.847, 17.265], [3.475, 4.605, 15.899], [9.686, 9.546, 19.254], [0.667, 5.94, 20.222], [4.484, 6.344, 15.516], [3.082, 5.978, 20.956], [0.744, 9.22, 14.419]]}, "structure_after_r2SCAN": {"cell_angstrom": [10.5, 10.5, 30.0], "elements": "Si Si O O O O Si Si O Si Si Si O O Si O O O O O Si Si Si O Si Si O O Si Si O Si O O O O O Si Si O O O O O O O O O O O Si O Si O O O Si O O O Si O O O O O O O O Si Si O O O O O O O O Hf Hf O Hf Hf O O Hf O O Hf Hf O O O Hf O O O O O O O Hf O O Hf Hf Hf Hf O O Hf Hf O O O Hf Hf O O O O O O Hf O O Hf Hf O O O O Hf O O Hf O O O Hf O Hf O O O O O O O Sr Sr Ta Ta O O O O O O O O Ta O Ta O Ta O Ta", "tags": "0101000101110111110101010110000011101111000110111011010110100001100110101222221122222221122112121212111111122221122122211121221212122111112211111111111111111111111111111", "positions_angstrom": [[0.085, 1.847, 6.485], [1.039, 8.234, 9.573], [5.733, 1.923, 9.147], [1.658, 3.408, 11.602], [9.48, 2.924, 5.854], [9.494, 8.159, 6.425], [8.336, 3.964, 6.48], [8.396, 0.084, 14.392], [6.788, 7.422, 6.195], [3.084, 2.77, 11.304], [6.94, 1.501, 10.105], [1.772, 0.144, 11.516], [6.843, 3.628, 5.906], [0.444, 1.082, 11.336], [4.606, 4.99, 12.398], [5.225, 5.103, 13.868], [5.838, 5.181, 11.368], [7.583, 9.523, 13.479], [8.656, 5.58, 6.376], [5.425, 8.792, 12.358], [0.212, 9.227, 6.776], [0.228, 2.681, 11.573], [4.4, 2.756, 8.752], [10.091, 2.994, 13.002], [8.275, 7.118, 6.857], [8.537, 7.071, 10.032], [1.653, 9.291, 10.646], [4.267, 8.167, 5.413], [3.259, 9.254, 6.164], [3.869, 7.798, 8.532], [1.657, 8.867, 6.052], [5.261, 3.991, 6.167], [8.963, 3.631, 15.361], [8.255, 5.546, 10.632], [8.103, 1.606, 13.851], [4.216, 2.88, 5.542], [4.948, 8.255, 9.774], [6.066, 8.906, 10.831], [7.313, 4.46, 11.46], [3.556, 3.413, 9.913], [1.594, 2.156, 5.936], [10.28, 0.24, 6.289], [2.362, 7.375, 8.96], [3.278, 5.919, 12.249], [4.2, 3.379, 12.312], [8.092, 7.309, 8.477], [8.374, 1.435, 9.362], [7.947, 10.355, 15.917], [7.119, 2.878, 11.021], [3.715, 9.208, 7.734], [8.73, 3.135, 13.853], [7.491, 8.076, 10.787], [5.203, 6.975, 6.092], [7.806, 4.209, 13.008], [8.313, 3.641, 8.061], [1.942, 10.137, 15.707], [6.026, 9.171, 13.841], [0.012, 2.103, 8.086], [10.189, 7.404, 10.11], [4.516, 6.73, 7.532], [3.172, 1.799, 6.213], [5.078, 5.465, 5.467], [3.427, 1.845, 7.824], [1.262, 7.628, 13.163], [9.897, 3.339, 10.334], [3.462, 0.288, 5.656], [4.916, 3.97, 7.779], [3.042, 1.148, 11.199], [6.49, 0.016, 10.654], [9.313, 2.744, 8.954], [2.306, 6.439, 13.498], [0.502, 9.185, 8.394], [6.391, 9.105, 17.597], [4.993, 4.108, 22.704], [2.516, 2.352, 24.461], [5.326, 5.857, 24.515], [10.575, 2.35, 24.516], [2.517, 5.855, 24.462], [9.027, 9.056, 20.76], [7.394, 7.564, 16.907], [3.883, 9.354, 22.988], [7.765, 9.356, 24.46], [6.47, 7.603, 24.09], [1.219, 4.099, 24.091], [4.993, 0.605, 22.704], [2.465, 7.605, 22.503], [1.218, 7.601, 24.09], [5.442, -0.018, 14.631], [1.082, 5.172, 16.976], [1.221, 0.6, 24.091], [9.134, 9.353, 22.988], [2.553, 2.582, 14.39], [8.614, 3.959, 18.554], [10.245, 0.602, 22.703], [4.844, 2.508, 19.128], [7.716, 7.601, 22.503], [6.644, 5.708, 16.052], [2.516, 9.352, 24.461], [6.47, 9.282, 20.355], [7.767, 5.856, 24.463], [1.123, 0.162, 18.434], [4.286, 1.785, 16.842], [7.616, 4.13, 20.33], [3.56, 4.161, 18.93], [6.064, 0.819, 18.742], [2.215, 7.498, 20.385], [2.23, 4.157, 20.462], [3.882, 5.856, 22.989], [6.468, 0.603, 24.091], [5.325, 9.353, 24.515], [7.763, 2.352, 24.46], [4.828, 9.468, 19.128], [6.05, 0.389, 16.642], [10.576, 5.851, 24.513], [2.465, 4.104, 22.505], [6.741, 2.391, 16.406], [9.132, 2.35, 22.989], [9.133, 5.851, 22.988], [5.323, 2.357, 24.516], [3.631, 9.563, 20.861], [1.054, 9.37, 20.636], [6.791, 6.811, 18.603], [10.243, 4.099, 22.704], [8.78, 2.36, 20.852], [3.883, 2.356, 22.988], [7.715, 0.603, 22.504], [3.496, 0.793, 19.001], [6.468, 4.105, 24.092], [7.493, 0.754, 20.355], [7.713, 4.105, 22.505], [8.979, 0.393, 18.97], [2.466, 0.606, 22.504], [10.244, 7.602, 22.701], [7.557, 7.409, 20.426], [8.813, 5.864, 20.818], [9.099, 8.21, 18.097], [7.608, 4.119, 16.854], [8.95, 6.095, 16.82], [4.994, 7.605, 22.702], [10.575, 9.351, 24.515], [2.156, 0.667, 20.488], [6.313, 2.46, 20.541], [4.879, 5.807, 19.16], [0.988, 7.848, 18.623], [1.962, 10.19, 13.042], [1.185, 2.435, 20.204], [6.013, 7.905, 14.93], [3.885, 7.673, 19.24], [4.534, 6.529, 17.216], [9.96, 10.121, 14.208], [4.986, 2.543, 14.505], [10.262, 2.339, 18.301], [2.106, 3.872, 15.549], [2.695, 0.672, 17.13], [1.569, 5.187, 14.206], [0.491, 7.826, 15.735], [3.328, 7.134, 14.582], [6.088, 4.138, 18.595], [1.703, 2.377, 16.859], [4.124, 9.83, 17.159], [3.669, 2.373, 20.88], [6.25, 5.8, 20.719], [10.664, 6.747, 17.197], [3.799, 4.516, 15.844], [10.17, 9.399, 19.207], [1.175, 5.793, 20.212], [4.825, 6.265, 15.452], [3.605, 5.837, 20.892], [1.051, 9.176, 14.364]]}, "run_times": ["melt and quench of 2 cells with the learned potential PET-MAD, 64 runs (169 atoms): 2,132 to 3,980 s each on 4 vCPUs (AMD EPYC, Intel Xeon).", "r²SCAN relaxation, 128 runs (169 atoms): 130 to 752 s each on 16 vCPUs (AMD EPYC, Intel Xeon).", "HSE06 single point, 4 runs (169 atoms): 419 to 652 s each on 16 vCPUs (AMD EPYC)."]}